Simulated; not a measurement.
{"formula": "ScCd", "space_group": "Pm-3m", "property": "optical response and colour of a metal", "method": {"name": "r²SCAN", "program": "dft", "known_error": "In our tests on 21 metals, its reflectance near 633 nm missed the measured one by 4 percentage points in the median, but by 19 to 28 in copper, TiN and AuAl₂, and in an earlier test by 38 in VN."}, "notes": ["The spectrum is that of independent particles, without local fields or spin–orbit coupling. The free electrons' damping isn't calculated, but taken as 0.1 eV. The transitions between bands are smeared by 0.1 eV, and their lifetimes, which would smooth peaks and dips, are left out.", "A reflectance is a flat surface's at normal incidence, and the colour is that of its mirror reflection in daylight. They and ε are means over polarisations. The film is free-standing and has that mean ε, and the sunlight is AM1.5G. The sphere is far smaller than the wavelength, and a value for a range is a mean over photon energy.", "The lowest plasmon is taken as the first energy at which ε₁ rises through zero with an ε₂ under 2, or under 5 if that zero is sharp. The strongest peak of energy loss can lie far higher. Over 8 eV ε₁ often grazes zero, so the plasmon can be many eV wide, and another zero could have counted. Its energy hasn't been tested against measurement."], "values": {"unscreened_plasma_energy_of_free_electrons_eV": 4.41, "lowest_plasmon_eV": 12.07, "interband_onset_eV": null, "reflectance_percent": {"450 nm": 43, "550 nm": 48, "633 nm": 49, "650 nm": 50}, "permittivity_at_633_nm": {"ε1": 0.0, "ε2": 15}, "interband_ε2": {"0.5 eV": 0.76, "0.75 eV": 3.3, "1 eV": 12, "1.25 eV": 21, "1.5 eV": 21, "2 eV": 15, "3 eV": 8.2, "5 eV": 7.4}, "colour_CIELAB": {"L*": 75, "a*": -1, "b*": 5, "C*": 5}, "sunlight_absorbed_by_an_opaque_piece_percent": 49, "daylight_through_a_10_nm_film_percent": 32, "absorption_of_a_small_sphere_in_water_um2_per_um3": {"400 to 700 nm": 21, "700 to 1350 nm": 6.3}, "mean_interband_ε2_from_800_to_2500_nm": 12}, "structure": {"cell": {"a": 3.522}, "sites": [["Sc", "1a", 0, 0, 0], ["Cd", "1b", 0.5, 0.5, 0.5]], "relaxed_in": "r²SCAN", "starting_structure": "a calculated one from the Materials Project"}, "ground_state": {"method": "r²SCAN", "program": "dft", "energy_above_hull_meV_per_atom": 0, "magnetic_order": "none"}, "notes_on_the_results": {"notes": ["The mean ε₁ first rises through zero at 0.86 eV, but with an ε₂ of 9.1 that is too damped to count as a plasmon. The lowest zero that is sharp, or has little loss, is the plasmon at 12.07 eV.", "Up to 8 eV, the mean ε₂ of the transitions between bands has local peaks of 22 at 1.4 eV, 14 at 5.4 eV and 4.3 at 6.6 eV. It is already over 1 at 0.3 eV, the lowest energy that is looked at, so no onset is given. A clear window, in which it stays under 1 just above the plasmon, is looked for only where the plasmon lies under 5 eV.", "Between 0.5 and 5 eV, a small sphere of it in water absorbs with its most prominent peak at 4.64 eV, where its cross-section for each volume is 54 μm² per μm³ and ε is 0.34 + 7.2i. The sphere's plasmon needs ε₁ near −3.5 and a small ε₂."]}, "run_times": {"this_property": ["r²SCAN single point with independent-particle optics (2 atoms, 1,372 k-points, 19 empty bands): 11 s on 4 vCPUs (AMD EPYC)."]}}